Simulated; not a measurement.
{"formula": "CaBi2PtO6", "space_group": "R3", "property": "spin–orbit splittings at the band edges", "method": {"name": "r²SCAN with spin–orbit coupling", "program": "dft", "known_error": "In our tests on 11 semiconductors with no atom heavier than tellurium, r²SCAN's split-off energies were typically 5% under the measured ones (in Carrier and Wei, arXiv:cond-mat/0403409), while its gaps are usually too narrow, and its spin splittings have had only one test against measurement (Sakano et al., arXiv:1205.3005)."}, "notes": ["The bands, and so the gap, were made self-consistent with spin–orbit coupling, with no atom moved.", "Coordinates of k are in the reciprocal axes of the conventional cell.", "The remaining notes are on the crystal's structure and ground state.", "In our tests on compounds of Rh, Ir, Pd, Pt or Au with oxygen or a halogen, the gap in r²SCAN was typically 30 to 50% narrower than HSE06's, which may itself be too wide.", "With spin–orbit coupling a gap in r²SCAN is usually too narrow, so it needn't be nearer the real one than the gap without."], "structure": {"cell": {"a": 5.812, "c": 14.551}, "sites": [["Ca", "3a", 0, 0, 0], ["Bi", "3a", 0, 0, 0.2181], ["Bi", "3a", 0, 0, 0.7251], ["Pt", "3a", 0, 0, 0.5145], ["O", "9b", 0.0073, 0.412, 0.7774], ["O", "9b", 0.0473, 0.7636, 0.6014]], "relaxed_in": "r²SCAN", "starting_structure": "a calculated one from the Alexandria database"}, "values": {"r²SCAN_gap_without_the_coupling_eV": 1.8, "r²SCAN_gap_with_the_coupling_eV": 1.61, "valence_top_at": "near k = (0.08, 0.42, 0.54)", "conduction_bottom_at": "near k = (0.53, −0.47, 0.88)", "valence_spin_splitting_meV": 210, "conduction_spin_splitting_meV": 110, "conduction_spin_splitting_coefficient_α_eV_Å": 0.67}, "ground_state": {"method": "r²SCAN", "program": "dft", "energy_above_hull_meV_per_atom": 60, "magnetic_order": "none"}, "notes_on_the_results": {"notes": ["Without the coupling, neither edge is a threefold level that lies clear of the other bands, so no split-off energy is given.", "Spins at the valence edge: the band's two branches lie 211 meV apart. The edge is a valley away from the k-points at which time reversal makes them meet, so it has no linear coefficient. Of such points the band comes nearest to the edge at the zone-boundary point k = (0, 0, 1.5), 24 meV lower, near which its branches part by 2αk, with α of 0.32 eV Å across [0 0 1] and 0.06 along it.", "Spins at the conduction edge: the band's two branches lie 110 meV apart. The edge lies 0.086 Å⁻¹ from the zone-boundary point k = (0, 0.5, 1), where time reversal makes them meet, and 30 meV lower than the band there. Near that point they part by 2αk, with a linear coefficient α of 0.67 eV Å roughly along [3 1 1], 0.29 roughly along [3 3 −1], and 0.09 at right angles to both. The spins mix Rashba's pattern with a radial one. Their component along any one axis makes up at most 83% of their squared length, with each direction of k weighted by its splitting squared. The points that are equivalent to it, or nearly, have other axes, and over them all the share is 75%. Rashba's pattern makes up 70% of the spins' squared length, with the same weights."]}, "run_times": {"this_property": ["r²SCAN+SOC single point with band energies (10 atoms, 4×4×4 k-mesh, with a search for the band edges over many further k-points): 19 s on 16 vCPUs (AMD EPYC)."]}}